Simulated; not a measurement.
{"defect": "interstitial H", "place": "3.8 Å into the amorphous HfO₂ from interface 1, amorphous La₂O₃ under amorphous HfO₂", "stack": "amorphous La₂O₃ on amorphous HfO₂", "series": ["interstitial H in a stack of amorphous La₂O₃ on amorphous HfO₂, by its depth at interface 1, amorphous La₂O₃ under amorphous HfO₂"], "model": "The clean cell has 210 atoms and is 11.0 × 11.0 Å in the plane. It repeats 13 Å of amorphous La₂O₃ and 12 Å of amorphous HfO₂, with no vacuum. The periodic stack has 13 Å of amorphous La₂O₃ and 12 Å of amorphous HfO₂, with two abrupt interfaces and no hydrogen. Both glasses were melted and quenched together, with walls to keep their cations from mixing, on the learned potential NEP89, and then annealed on the learned potential PET-MAD, while a restraint kept the layers from polarising along the normal. This one was chosen from 8 that r²SCAN relaxed, by their energies, gaps, built-in fields and odd coordinations. r²SCAN aged it by keeping whichever of 280 local disturbances lowered it, and relaxed its atoms and its period at a fixed area. It is one model of many possible local structures.", "method": "Plane-wave PAW DFT in our DFT code, with waves that fade out about a cutoff of 510 eV and end at 561, the one k-point (¼, ¼, ¼) and 0.01 eV of Gaussian smearing. The meta-GGA r²SCAN and the screened hybrid HSE06 each relaxed all the atoms, at a fixed lattice. The learned potential PET-MAD, which knows no charge, relaxed 74 starts near this site and proposed 28 forms. Rough neutral single points, and then the relaxed states' orbitals, suggested which charges could be stable with the Fermi level between about -0.7 and 5.0 eV on HSE06's scale below. No charge past ±4 was tried, nor past ±2 in a cell that differs from the clean one only by an O atom or an added H. r²SCAN relaxed the likeliest forms, and some that were built by rule, with the charge +1, 0 or −1. In each charge that it held, it also relaxed any new form among the lowest two that another learned potential found from those forms and 32 or more distortions. That search had two rounds, whose starts and forms are counted together, repeats included. The second had more and other distortions, and handed up to twice as many forms to r²SCAN. HSE06 relaxed the lowest of them and further starts, with the charge +1, 0 or −1. Each charge's lowest state was then solved again, in every functional, with a free spin and a search for lower electronic states. A charge counts only if it stays at the defect. Its periodic images are removed by this study's own solution of Komsa and Pasquarello's model, with a Gaussian charge and a fitted dipole between layers of calculated permittivity, lined up at the far atoms. As a check, HSE06 relaxed each state again in a cell of twice the area, without that search. A layer's band edges are calculated apart, in the same functional on a k-mesh, and lined up by the potential at its inner atoms. They are the bulk material's, and lack a thin layer's confinement, though a monolayer's are those of the lone sheet. A crystal's have r²SCAN's shift from spin–orbit coupling, which nothing else has, and a glass's lie in the tails of its bands. No energy has vibrations or temperature.", "known_errors": "Against 10 measured levels of dangling bonds at Si and SiC under SiO₂, HSE06 was 0.58 eV off on average (28% of the gap). That failed our check, as it did no better between like cases than predicting no change. On Si its +1/0 levels were on average 0.31 eV too low (28%), and its 0/−1 levels 0.13 eV too high (12%). On SiC those of a C adatom over a second-layer C, which may not be the measured centre, were 2.01 eV too high (62%). Against 46 measured levels of main-group defects in bulk crystals, placed in the middle of such stacks' channels, HSE06 gave a value for 43, and was 0.13 eV off on average (7% of the gap). That missed our marks, but beat predicting no change between like cases. Against 24 measured levels of transition metals placed likewise, HSE06 was 0.18 eV off on average (13% of the gap). That passed our check. Against 9 measured levels in insulators, which are less surely assigned, HSE06 gave a value for 7, and was 0.54 eV off on average (8% of the insulator's calculated gap), mostly too low. That missed our marks, but beat predicting no change between like cases. Against 36 measured valence offsets at insulators, HSE06 was 0.73 eV off on average (36% of their size), mostly too low. That missed our marks, but beat predicting no change between like cases. HSE06's isotropic hyperfine couplings were a median of 22% from 9 measured ones. That missed our marks, but beat predicting no change between like cases. A 4×4 k-mesh moved r²SCAN's formation energies of seven defects by up to 0.03 eV (about 1%) in a stack on Si that is 12 Å wide, and a Si vacancy's by 0.18 eV (about 5%) in one of 11 Å. The search for forms had one round unless the method says two, and it can miss a lower one, above all in a glass. After one round, a harder search put some charge over 0.1 eV lower in r²SCAN in 18 of 70 random defects, by 0.55 eV on average (19% of those formation energies) and up to 1.3. After two, a third round did so in 8 of 50 others, by 0.47 eV on average (23% of those formation energies) and up to 1.0. A state with fewer than two unpaired electrons had our DFT code's light search for lower electronic states, and its standard one lowered none of 180 such states. In 139 defects, VASP's r²SCAN levels on the same structures differed by 0.02 eV on average (0.8% of the first layer's HSE06 gap).", "notes": ["In charge +1 it lies 2.1 Å into the amorphous HfO₂ from interface 1, amorphous La₂O₃ under amorphous HfO₂.", "In charge −1 it lies 0.2 Å into the amorphous HfO₂ from interface 1, amorphous La₂O₃ under amorphous HfO₂.", "At a level outside the gap of amorphous La₂O₃, one of the two charges would in time give its carrier to those bands. It stays at the defect here, since this thin cell's gap is wider or its own atoms hold it."], "conventions": "Edges, levels and orbitals count from each functional's own valence edge of amorphous La₂O₃, where that layer comes nearest to the defect. A formation energy has the Fermi level there, and exchanges atoms with H₂ molecules. Atoms keep their numbers in the clean stack. The near atoms' places count from the defect's centre, with z across the layers. Each is at its periodic image nearest that, so a bond may cross the cell's edge. An IAO charge is an atom's charge in our DFT code's intrinsic atomic orbitals. A distortion includes any shift of whole layers against each other, which so small a cell can exaggerate.", "band_edges_eV": {"HSE06": {"amorphous La₂O₃": {"valence": 0.0, "conduction": 4.72}, "amorphous HfO₂": {"valence": -0.68, "conduction": 4.88}}, "HISS": {"amorphous La₂O₃": {"valence": 0.0, "conduction": 5.35}, "amorphous HfO₂": {"valence": -0.84, "conduction": 5.52}}, "TASK": {"amorphous La₂O₃": {"valence": 0.0, "conduction": 4.85}, "amorphous HfO₂": {"valence": -0.68, "conduction": 4.64}}, "r²SCAN": {"amorphous La₂O₃": {"valence": 0.0, "conduction": 3.73}, "amorphous HfO₂": {"valence": -0.56, "conduction": 3.89}}}, "lowest held charges as the Fermi level rises through the gap of amorphous La₂O₃": {"HSE06": ["+1", "−1"], "HISS": ["+1", "−1"], "TASK": ["+1", "−1"], "r²SCAN": ["+1", "−1"]}, "charge_transition_levels": [{"charges": "+1/0", "eV": {"HSE06": 4.96, "HISS": 5.61, "TASK": 4.6, "r²SCAN": 4.13}, "against amorphous La₂O₃": {"over the conduction edge": ["HSE06", "HISS", "r²SCAN"], "in the gap": ["TASK"]}, "in_HSE06": {"both_charges_can_be_the_lowest": false, "mass_weighted_distortion_angstrom_root_u": 15.5, "note": "The two charges differ in their bonds, so the distortion and any relaxation energy include that rebonding, which may have a barrier.", "from the edges of amorphous La₂O₃, eV": {"over_valence": 4.96, "under_conduction": -0.24}, "from the edges of amorphous HfO₂, eV": {"over_valence": 5.64, "under_conduction": -0.08}, "at the fixed atoms of charge 0": {"vertical_level_eV": 0.59, "relaxation_energy_eV": 4.37}, "eV in a cell of twice the area": 5.08}}, {"charges": "+1/−1", "eV": {"HSE06": 3.01, "HISS": 3.52, "TASK": 2.46, "r²SCAN": 2.33}, "against amorphous La₂O₃": {"in the gap": ["HSE06", "HISS", "TASK", "r²SCAN"]}, "in_HSE06": {"both_charges_can_be_the_lowest": true, "mass_weighted_distortion_angstrom_root_u": 14.9, "note": "The two charges differ in their bonds, so the distortion and any relaxation energy include that rebonding, which may have a barrier.", "from the edges of amorphous La₂O₃, eV": {"over_valence": 3.01, "under_conduction": 1.71}, "from the edges of amorphous HfO₂, eV": {"over_valence": 3.69, "under_conduction": 1.87}, "eV in a cell of twice the area": 2.99}}, {"charges": "0/−1", "eV": {"HSE06": 1.06, "HISS": 1.44, "TASK": 0.32}, "against amorphous La₂O₃": {"in the gap": ["HSE06", "HISS", "TASK", "r²SCAN"]}, "in_HSE06": {"both_charges_can_be_the_lowest": false, "mass_weighted_distortion_angstrom_root_u": 20.8, "note": "The two charges differ in their bonds, so the distortion and any relaxation energy include that rebonding, which may have a barrier.", "from the edges of amorphous La₂O₃, eV": {"over_valence": 1.06, "under_conduction": 3.66}, "from the edges of amorphous HfO₂, eV": {"over_valence": 1.74, "under_conduction": 3.81}, "at the fixed atoms of charge 0": {"vertical_level_eV": 3.98, "relaxation_energy_eV": 2.92}, "at the fixed atoms of charge −1": {"vertical_level_eV": -0.07, "relaxation_energy_eV": 1.13}, "eV in a cell of twice the area": 0.91}}], "U = E(q+1) + E(q−1) − 2E(q), in eV, by q": {"0": {"HSE06": -3.9, "HISS": -4.17, "TASK": -4.28}}, "charge_states": [{"charge": "+1", "formation_energy_eV": {"HSE06": -2.33, "HISS": -2.85, "r²SCAN": -1.63}, "in_HSE06": {"net_spin_moment_mu_B": 0, "atoms": [{"atom": "H211", "bonds_angstrom": {"O206": 0.983}, "iao_charge": 0.35}, {"atom": "La28", "bonds_angstrom": {"O49": 2.391, "O71": 2.406, "O166": 2.468, "O69": 2.475, "O87": 2.567, "O43": 2.616}, "iao_charge": 1.19, "iao_charge_in_the_clean_stack": 1.21}, {"atom": "O64", "bonds_angstrom": {"La21": 2.215, "La17": 2.362, "La35": 2.514, "La26": 2.668}, "bond_angles_degrees": [91.5, 94.4, 97.1, 97.7, 119.9, 144.4], "iao_charge": -0.67, "iao_charge_in_the_clean_stack": -0.69}, {"atom": "Hf92", "bonds_angstrom": {"O62": 1.915, "O200": 1.952, "O135": 2.123, "O42": 2.183, "O179": 2.238, "O134": 2.464}, "iao_charge": 1.49, "iao_charge_in_the_clean_stack": 1.51}, {"atom": "O194", "bonds_angstrom": {"Hf114": 2.008, "Hf106": 2.08, "La35": 2.342}, "bond_angles_degrees": [104.2, 112.0, 143.6], "iao_charge": -0.72, "iao_charge_in_the_clean_stack": -0.76}], "new_bonds_angstrom": {"La26–O64": 2.67, "La35–O80": 3.01, "O206–H211": 0.98}, "broken_bonds_angstrom": {"La28–O64": 3.8, "Hf92–O194": 3.11}, "largest_move_of_a_host_atom_angstrom": {"within 5 Å": 0.44, "beyond": 0.69}, "included_correction_for_periodic_images_eV": 0.04, "near_atoms_angstrom": {"O157": [0.03, -0.48, -0.41], "Hf106": [-1.67, 1.05, 0.12], "Hf104": [1.49, -1.09, 0.99], "O162": [-2.12, -1.0, 0.86], "Hf114": [0.3, 0.14, -2.49], "O174": [1.88, 0.93, 1.49], "O194": [-1.13, 1.4, -1.86], "O55": [-0.28, 2.5, 0.65], "O172": [-0.86, 0.61, 2.52], "O160": [-0.1, -2.51, 1.16], "Hf97": [-1.23, -2.45, -0.52], "O210": [2.79, -0.59, -0.63], "O206": [1.51, 1.85, -1.85], "O42": [-1.15, -1.46, -2.49], "Hf115": [-1.11, -1.44, 2.77], "H211": [2.47, 1.75, -1.7], "O179": [-3.39, 0.32, -0.98], "Hf108": [1.12, 3.43, -0.47], "O134": [-3.31, -2.43, -1.2], "Hf92": [-3.14, -0.71, -2.96], "La35": [-1.47, 2.83, -3.68], "O62": [-2.57, 0.59, -4.24], "O135": [-5.02, 0.29, -2.99], "O200": [-3.42, -2.08, -4.32], "O87": [0.99, 4.26, -4.18], "La17": [-1.28, 0.55, -6.32], "O64": [-2.43, 2.58, -5.99], "La26": [-4.73, 1.41, -5.29], "O43": [0.39, 2.06, -7.19], "O166": [2.92, 3.64, -6.24], "O49": [1.78, -4.26, -6.57], "La28": [0.7, 4.61, -6.71], "La21": [-3.32, 4.34, -7.01], "O71": [-1.38, 5.41, -7.62], "O69": [1.74, 4.14, -8.9]}}, "change of HSE06's formation energy in a cell of twice the area, eV": 0.01, "higher_forms_without_the_electronic_search": {"r²SCAN": [{"eV_higher": 0.08, "net_spin_moment_mu_B": 0, "new_bonds_angstrom": {"La26–O64": 2.65, "La32–H211": 2.75, "La35–O80": 2.72, "Hf107–O140": 2.4, "Hf108–O194": 2.38, "O206–H211": 1.01}, "broken_bonds_angstrom": {"La28–O64": 3.85, "Hf92–O194": 3.72, "Hf119–O140": 2.92, "Hf130–O152": 2.94}}, {"eV_higher": 0.15, "net_spin_moment_mu_B": 0, "new_bonds_angstrom": {"La26–O64": 2.57, "La35–O80": 2.67, "O62–Hf114": 2.22, "Hf108–O194": 2.32, "Hf114–H211": 2.47, "Hf128–O206": 2.21, "O157–H211": 0.97}, "broken_bonds_angstrom": {"La26–O62": 3.25, "La28–O64": 3.97, "La30–O158": 3.62, "Hf92–O194": 3.6, "Hf97–O157": 2.86, "Hf108–O208": 3.0, "Hf128–O135": 2.86, "Hf128–O140": 3.22}}, {"eV_higher": 0.19, "net_spin_moment_mu_B": 0, "new_bonds_angstrom": {"La26–O64": 2.98, "La32–H211": 2.78, "Hf108–O195": 2.41, "Hf117–O160": 2.47, "O206–H211": 0.97}, "broken_bonds_angstrom": {"La28–O64": 3.43}}, {"eV_higher": 0.29, "net_spin_moment_mu_B": 0, "new_bonds_angstrom": {"O174–H211": 0.98}}, {"eV_higher": 0.42, "net_spin_moment_mu_B": 0, "new_bonds_angstrom": {"La26–O64": 2.64, "O67–Hf128": 2.14, "O147–H211": 0.98}, "broken_bonds_angstrom": {"La3–O67": 3.35, "La28–O64": 3.74, "Hf128–O140": 3.46, "Hf128–O210": 3.07}}, {"eV_higher": 0.47, "net_spin_moment_mu_B": 0, "new_bonds_angstrom": {"La26–O64": 2.68, "La35–O80": 2.98, "O210–H211": 1.01}, "broken_bonds_angstrom": {"La28–O64": 3.77, "La32–O206": 3.4}}]}}, {"charge": "0", "formation_energy_eV": {"HSE06": 2.63, "HISS": 2.76, "r²SCAN": 2.49}, "in_HSE06": {"net_spin_moment_mu_B": 1, "atoms": [{"atom": "H211", "bonds_angstrom": {"Hf106": 2.125, "Hf104": 2.193}, "bond_angles_degrees": [146.1], "iao_charge": 0.0}, {"atom": "O157", "bonds_angstrom": {"Hf104": 2.141, "Hf97": 2.15, "Hf114": 2.199}, "bond_angles_degrees": [106.5, 112.9, 140.4], "iao_charge": -0.72, "iao_charge_in_the_clean_stack": -0.82}, {"atom": "La28", "bonds_angstrom": {"O49": 2.372, "O71": 2.426, "O166": 2.456, "O69": 2.511, "O87": 2.554, "O43": 2.63}, "iao_charge": 1.18, "iao_charge_in_the_clean_stack": 1.21}, {"atom": "O64", "bonds_angstrom": {"La21": 2.222, "La17": 2.35, "La35": 2.441, "La26": 2.737}, "bond_angles_degrees": [94.1, 94.2, 95.9, 96.8, 119.6, 143.2], "iao_charge": -0.67, "iao_charge_in_the_clean_stack": -0.69}, {"atom": "Hf92", "bonds_angstrom": {"O62": 1.931, "O200": 1.963, "O135": 2.114, "O42": 2.128, "O179": 2.265, "O134": 2.427}, "iao_charge": 1.48, "iao_charge_in_the_clean_stack": 1.51}, {"atom": "O194", "bonds_angstrom": {"Hf114": 2.052, "Hf106": 2.166, "Hf108": 2.371, "La35": 2.553}, "bond_angles_degrees": [97.5, 98.9, 99.6, 99.9, 125.0, 129.1], "iao_charge": -0.78, "iao_charge_in_the_clean_stack": -0.76}, {"atom": "Hf106", "bonds_angstrom": {"O183": 2.061, "O55": 2.115, "H211": 2.125, "O194": 2.166, "O179": 2.189, "O152": 2.201, "O162": 2.203, "O172": 2.375}, "iao_charge": 1.45, "iao_charge_in_the_clean_stack": 1.56}, {"atom": "Hf108", "bonds_angstrom": {"O206": 1.983, "O55": 2.064, "O163": 2.07, "O169": 2.12, "O149": 2.15, "O194": 2.371}, "iao_charge": 1.55, "iao_charge_in_the_clean_stack": 1.51}], "new_bonds_angstrom": {"La26–O64": 2.74, "La35–O80": 2.92, "Hf104–H211": 2.19, "Hf106–H211": 2.12, "Hf108–O194": 2.37, "Hf128–O206": 2.33}, "broken_bonds_angstrom": {"La28–O64": 3.78, "Hf92–O194": 3.61, "Hf106–O157": 3.33, "Hf108–O208": 3.08}, "largest_move_of_a_host_atom_angstrom": {"within 5 Å": 0.92, "beyond": 0.72}, "hirshfeld_spins": {"O157": 0.29, "H211": 0.25, "Hf106": 0.18, "Hf104": 0.05}, "hyperfine_couplings_MHz": [{"atom": "H211", "isotope": "H-1", "isotropic": 629.8, "principal_values": [614.4, 622.5, 652.6]}, {"atom": "O157", "isotope": "O-17", "isotropic": -145.1, "principal_values": [-241.1, -97.3, -97.0]}, {"atom": "Hf106", "isotope": "Hf-177", "isotropic": 84.4, "principal_values": [71.7, 73.3, 108.4]}, {"atom": "O174", "isotope": "O-17", "isotropic": -12.1, "principal_values": [-20.7, -7.8, -7.7]}], "localised_orbitals": [{"eV": 1.08, "spin": "up", "filling": 1.0, "share_on_the_near_atoms": 0.91, "largest_shares": {"H211": 0.39, "O157": 0.26, "Hf106": 0.07}}, {"eV": 3.74, "spin": "down", "filling": 0.0, "share_on_the_near_atoms": 0.89, "largest_shares": {"H211": 0.35, "O157": 0.21, "Hf106": 0.09}}], "included_correction_for_periodic_images_eV": 0.0, "near_atoms_angstrom": {"H211": [0.0, 0.0, 0.0], "O157": [0.41, -1.11, -0.8], "Hf106": [-1.73, 1.2, 0.25], "Hf104": [1.56, -1.17, 1.0], "O162": [-2.01, -0.93, 0.74], "O194": [-0.76, 1.48, -1.67], "O174": [1.86, 0.89, 1.49], "O172": [-0.92, 0.72, 2.42], "Hf114": [0.27, 0.02, -2.68], "O55": [-0.24, 2.65, 0.63], "O160": [-0.1, -2.5, 1.21], "Hf97": [-1.18, -2.54, -0.56], "O210": [2.88, -0.52, -0.57], "O206": [1.77, 1.42, -2.17], "Hf108": [1.06, 2.83, -0.97], "O42": [-1.3, -1.46, -2.55], "Hf115": [-1.1, -1.35, 2.71], "O179": [-3.33, 0.39, -1.01], "O183": [-3.22, 1.4, 1.66], "O163": [2.75, 2.86, 0.23], "O152": [-2.93, 2.92, -0.43], "O134": [-3.32, -2.44, -1.19], "Hf92": [-3.27, -0.78, -2.96], "O169": [-0.37, 4.11, -1.87], "La35": [-1.54, 2.81, -3.7], "O62": [-2.59, 0.58, -4.15], "O149": [2.32, 4.39, -1.73], "O135": [-5.08, 0.3, -2.98], "O200": [-3.49, -2.12, -4.36], "O87": [0.95, 4.16, -4.2], "La17": [-1.33, 0.52, -6.34], "O64": [-2.43, 2.56, -5.96], "La26": [-4.79, 1.38, -5.25], "O43": [0.36, 2.02, -7.23], "O166": [2.9, 3.63, -6.27], "O49": [1.79, -4.33, -6.65], "La28": [0.68, 4.57, -6.7], "La21": [-3.35, 4.31, -6.98], "O71": [-1.42, 5.38, -7.63], "O69": [1.72, 4.11, -8.94]}}, "change of HSE06's formation energy in a cell of twice the area, eV": 0.13, "higher_forms_without_the_electronic_search": {"r²SCAN": [{"eV_higher": 0.04, "net_spin_moment_mu_B": 1, "new_bonds_angstrom": {"La26–O64": 2.74, "La35–O80": 2.93, "O55–Hf130": 2.71, "Hf104–H211": 2.19, "Hf106–H211": 2.14, "Hf108–O194": 2.39, "Hf128–O206": 2.38}, "broken_bonds_angstrom": {"La28–O64": 3.75, "Hf92–O194": 3.61, "Hf106–O157": 3.42, "Hf108–O208": 3.05}}, {"eV_higher": 0.14, "net_spin_moment_mu_B": 1, "new_bonds_angstrom": {"La26–H211": 2.35, "La32–H211": 2.37, "Hf107–H211": 2.27, "Hf116–H211": 2.3}}, {"eV_higher": 0.21, "net_spin_moment_mu_B": 1, "new_bonds_angstrom": {"Hf103–H211": 2.29, "Hf108–H211": 2.05}}]}}, {"charge": "−1", "formation_energy_eV": {"HSE06": 3.69, "HISS": 4.2}, "in_HSE06": {"net_spin_moment_mu_B": 0, "atoms": [{"atom": "H211", "bonds_angstrom": {"Hf107": 2.148, "Hf116": 2.164, "La32": 2.292, "La26": 2.309}, "bond_angles_degrees": [97.2, 103.4, 104.8, 107.0, 113.1, 127.4], "iao_charge": -0.22}, {"atom": "La32", "bonds_angstrom": {"H211": 2.292, "O87": 2.377, "O156": 2.439, "O65": 2.452, "O166": 2.453, "O149": 2.458, "O206": 2.828, "O147": 2.993}, "iao_charge": 1.04, "iao_charge_in_the_clean_stack": 1.08}, {"atom": "O151", "bonds_angstrom": {"Hf124": 2.008, "Hf107": 2.187, "Hf116": 2.191, "Hf95": 2.727}, "bond_angles_degrees": [83.7, 92.3, 95.3, 109.2, 133.9, 149.5], "iao_charge": -0.77, "iao_charge_in_the_clean_stack": -0.79}, {"atom": "Hf95", "bonds_angstrom": {"O131": 2.018, "O85": 2.079, "O82": 2.105, "O173": 2.145, "O196": 2.192, "O134": 2.207, "O151": 2.727}, "iao_charge": 1.53, "iao_charge_in_the_clean_stack": 1.52}, {"atom": "O167", "bonds_angstrom": {"Hf130": 2.053, "Hf126": 2.131, "Hf97": 2.187}, "bond_angles_degrees": [100.7, 109.0, 137.6], "iao_charge": -0.78, "iao_charge_in_the_clean_stack": -0.81}], "new_bonds_angstrom": {"La26–H211": 2.31, "La32–H211": 2.29, "Hf95–O151": 2.73, "Hf107–H211": 2.15, "Hf116–H211": 2.16}, "broken_bonds_angstrom": {"La32–O151": 3.3, "Hf95–O167": 2.91}, "largest_move_of_a_host_atom_angstrom": {"within 5 Å": 0.49, "beyond": 0.24}, "localised_orbitals": [{"eV": 0.08, "spin": "both", "filling": 1.0, "share_on_the_near_atoms": 0.73, "largest_shares": {"H211": 0.27, "O81": 0.12, "O190": 0.12, "O151": 0.06}}], "included_correction_for_periodic_images_eV": 0.03, "near_atoms_angstrom": {"O157": [-0.01, -0.39, -0.39], "Hf106": [-1.76, 1.03, 0.03], "Hf104": [1.46, -1.05, 1.0], "Hf114": [0.39, 0.11, -2.47], "O55": [-0.3, 2.44, 0.6], "O162": [-2.18, -0.96, 0.86], "O174": [1.88, 0.95, 1.51], "O160": [-0.13, -2.4, 1.2], "O194": [-1.43, 1.09, -2.08], "Hf97": [-1.26, -2.49, -0.48], "O210": [2.73, -0.53, -0.64], "O172": [-0.84, 0.62, 2.68], "O206": [1.32, 1.85, -2.02], "O42": [-1.18, -1.53, -2.43], "Hf115": [-1.12, -1.4, 2.78], "Hf108": [1.12, 3.25, -0.62], "O134": [-3.33, -2.58, -1.05], "O167": [-2.04, -4.2, 0.62], "O147": [4.16, 1.62, -1.56], "Hf130": [-1.53, 5.07, -0.36], "O149": [2.4, 4.55, -1.71], "Hf107": [-4.76, 2.15, -1.72], "O65": [3.69, 1.01, -4.26], "La32": [3.01, 3.31, -3.75], "Hf126": [-2.08, -4.89, 2.64], "O87": [0.86, 4.23, -4.19], "Hf124": [4.09, 4.47, -0.42], "O173": [-5.27, -3.02, 0.61], "O82": [4.37, -4.38, -1.08], "Hf95": [-4.54, -4.41, -0.84], "O131": [-3.0, -5.46, -1.61], "H211": [5.22, 2.76, -3.52], "O85": [-4.81, -4.3, -2.9], "O151": [-5.48, 4.21, -1.81], "O196": [-5.07, 5.15, 0.72], "La26": [-5.0, 1.42, -5.22], "Hf116": [-4.71, 4.62, -3.81], "O166": [2.86, 3.44, -6.19], "O156": [4.32, 5.33, -4.16]}}, "change of HSE06's formation energy in a cell of twice the area, eV": -0.03, "higher_forms_without_the_electronic_search": {"HSE06": [{"eV_higher": 0.11, "net_spin_moment_mu_B": 0, "new_bonds_angstrom": {"La26–O64": 2.87, "Hf104–H211": 1.99, "Hf106–H211": 1.95, "Hf108–O194": 2.4, "Hf128–O206": 2.37}, "broken_bonds_angstrom": {"La28–O64": 3.63, "Hf92–O194": 3.62, "Hf106–O157": 3.73, "Hf108–O208": 3.15}}], "r²SCAN": [{"eV_higher": 0.05, "net_spin_moment_mu_B": 0, "new_bonds_angstrom": {"La26–O64": 2.81, "Hf104–H211": 1.99, "Hf106–H211": 1.95, "Hf108–O194": 2.41, "Hf128–O206": 2.39}, "broken_bonds_angstrom": {"La28–O64": 3.66, "Hf92–O194": 3.62, "Hf106–O157": 3.73, "Hf108–O208": 3.12}}, {"eV_higher": 0.11, "net_spin_moment_mu_B": 0, "new_bonds_angstrom": {"Hf104–H211": 2.13, "Hf106–H211": 2.02, "Hf114–H211": 2.32}, "broken_bonds_angstrom": {"Hf106–O157": 3.89}}, {"eV_higher": 0.23, "net_spin_moment_mu_B": 0, "new_bonds_angstrom": {"La26–H211": 2.69, "La29–O65": 2.41, "La30–H211": 2.4, "La32–H211": 2.2, "Hf128–H211": 2.14}, "broken_bonds_angstrom": {"La32–O65": 4.43}}, {"eV_higher": 0.45, "net_spin_moment_mu_B": 0, "new_bonds_angstrom": {"La26–O64": 2.67, "La30–O206": 3.06, "La35–O80": 3.07, "Hf108–O194": 2.61, "Hf108–H211": 1.86, "Hf114–H211": 1.96}, "broken_bonds_angstrom": {"La28–O64": 3.78, "Hf92–O194": 3.32, "Hf108–O208": 2.91}}, {"eV_higher": 0.79, "net_spin_moment_mu_B": 0, "new_bonds_angstrom": {"La26–O64": 2.64, "La32–H211": 2.44, "La35–H211": 2.51, "Hf108–O194": 2.36, "Hf108–H211": 1.91, "Hf128–O206": 2.22}, "broken_bonds_angstrom": {"La28–O64": 3.88, "La32–O206": 3.49, "Hf92–O194": 3.56, "Hf108–O208": 3.16}}, {"eV_higher": 1.6, "net_spin_moment_mu_B": 0, "new_bonds_angstrom": {"La32–H211": 2.2, "Hf108–H211": 2.09, "Hf124–H211": 1.94}}]}}], "agreement_of_the_functionals": {"formation_energies_of_one_sign": "3 of 3"}, "run_times": ["r²SCAN relaxation in our DFT code, 31 runs (210 to 211 atoms): 86 to 2,991 s each on 16 vCPUs (AMD EPYC, AMD EPYC 9755, Intel Xeon, Intel Xeon 6975P-C).", "search of the defect's forms with the learned potential PET-MAD, 2 runs (211 atoms): 256 to 292 s each on 16 vCPUs (AMD EPYC).", "r²SCAN single point with a search for lower states in our DFT code, 5 runs (210 to 211 atoms): 374 to 548 s each on 16 vCPUs (AMD EPYC, Intel Xeon).", "r²SCAN rough single points on the proposed forms in our DFT code, 7 runs (211 atoms): 102 to 279 s each on 16 vCPUs (AMD EPYC, AMD EPYC 9755).", "relaxations with a learned potential, and not DFT, 6 runs (211 atoms): 4 to 17 s each on one shared H100.", "HSE06 relaxation in our DFT code, 2 runs (210 to 420 atoms): 26 to 34 s each on one H200.", "HSE06 single point with a search for lower states in our DFT code (210 atoms): 53 s on one H200.", "HSE06 relaxation in our DFT code, 9 runs (211 to 421 atoms): 22 to 157 s each on one H100.", "HSE06 single point with a search for lower states in our DFT code, 6 runs (211 atoms): 50 to 115 s each on one H100.", "HISS single point with a search for lower states in our DFT code, 3 runs (211 atoms): 68 to 74 s each on one H100.", "HISS single point with a search for lower states in our DFT code (210 atoms): 81 s on one H200.", "TASK single point with a search for lower states in our DFT code, 3 runs (211 atoms): 16 to 18 s each on one H100.", "TASK single point with a search for lower states in our DFT code (210 atoms): 364 s on 16 vCPUs (AMD EPYC).", "r²SCAN relaxation in our DFT code (210 atoms): 16 s on one H100."]}